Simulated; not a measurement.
{"formula": "DyNiGa", "space_group": "Pnma", "property": "relaxed structure and formation energy", "method": {"name": "r²SCAN", "program": "our DFT code", "known_error": "On compounds of trivalent lanthanides with 4f in the core in our tests, it missed measured volumes by 1.5% and five formation enthalpies by 0.1 eV per atom on average. Its competing phases and elements may have used one too. Put on one zero, their energies agreed within 0.13 meV per atom in nine of ten, but about one magnetic run in fifty ended in another state."}, "notes": ["A learned potential took the relaxation's first steps, and DFT finished it. No distortion of lower symmetry was looked for, except any that an order of spins or orbitals brings, so the crystal may be unstable against one.", "The hull is built from a list of measured and predicted phases of these elements, in the same method. Most of those were relaxed by a learned potential and then loosely by DFT, which in a few left the potential's cell as it was.", "The states at the Fermi level are averaged over about 0.1 eV.", "Dy is calculated as trivalent, with its 4f electrons held in the core, so their moment and levels are left out. Its PAW file is pslibrary's, regenerated with an added f projector that was set by agreement with VASP.", "Holding 4f in the core leaves false steps in formation energy from one lanthanide to the next. The energy above the hull mostly cancels these steps. A frozen 4f shell overstates the lanthanides' contraction. In our r²SCAN tests against measured cells, insulators' volumes were typically 2% too large with Pr or Nd and 1 to 2% too small with Dy to Tm, against 0.5% too large with Y, La or Lu."], "structure": {"cell": {"a": 6.834, "b": 4.275, "c": 7.219}, "sites": [["Dy", "4c", 0.0193, 0.25, 0.1963], ["Ni", "4c", 0.2938, 0.25, 0.9075], ["Ga", "4c", 0.1771, 0.25, 0.5798]], "relaxed_in": "r²SCAN", "before_relaxation": {"source": "a calculated one from the Materials Project", "space_group": "Pnma", "cell": {"a": 6.838, "b": 4.287, "c": 7.195}, "sites": [["Dy", "4c", 0.0193, 0.25, 0.1968], ["Ni", "4c", 0.2944, 0.25, 0.9089], ["Ga", "4c", 0.1782, 0.25, 0.5807]]}}, "values": {"formation_energy_eV_per_atom": -0.68, "energy_above_hull_meV_per_atom": 0, "band_gap_eV": 0.0, "states_at_fermi_level_per_eV_per_atom": 0.57, "unenhanced_sommerfeld_coefficient_mJ_per_K2_per_mol_of_atoms": 1.35, "density_g_per_cm3": 9.16, "volume_Å3_per_atom": 17.58, "magnetic_order_without_4f_moments": "none", "dimensions_of_bonding": 3, "is_polar": false, "nearest_neighbours_Å": {"Ni–Ga": 2.48, "Dy–Ni": 2.8}, "neighbours": {"Dy": "6 Ni at 2.80 to 3.25 Å, 6 Ga at 2.97 to 3.10 Å and 4 Dy (2 at 3.50 and 2 at 3.56 Å)", "Ni": "4 Ga (2 at 2.48, 1 at 2.50 and 1 at 2.62 Å) and 6 Dy at 2.80 to 3.25 Å", "Ga": "4 Ni (2 at 2.48, 1 at 2.50 and 1 at 2.62 Å) and 6 Dy at 2.97 to 3.10 Å"}, "shortest_distances_of_other_pairs_Å": {"Ga–Ga": 3.43, "Ni–Ni": 3.78}, "lowest_mixture_of_other_formulas": [{"formula": "Dy3Ni2Ga3", "space_group": "Cmcm", "share_of_atoms": 0.508, "formation_energy_eV_per_atom": -0.674, "structure_is_from": "Alexandria"}, {"formula": "Dy3Ni6Ga2", "space_group": "Im-3m", "share_of_atoms": 0.349, "formation_energy_eV_per_atom": -0.559, "structure_is_from": "the Materials Project"}, {"formula": "Dy3NiGa5", "space_group": "P-62m", "share_of_atoms": 0.143, "formation_energy_eV_per_atom": -0.75, "structure_is_by_analogy": true}], "energy_above_that_mixture_meV_per_atom": -36}, "notes_on_the_results": {"notes": ["The formation energy is relative to hcp Dy (taken without spin, though weak 5d moments would lower it by about 20 meV per atom), ferromagnetic fcc Ni and α-Ga.", "Learned potentials relaxed some other structures of this formula and put them higher, and DFT didn't calculate them, so one may still be lower. The nearest are in space groups P-62m and C2/m, and are estimated to lie about 35 and 40 meV per atom higher.", "The relaxed crystal is itself among the listed phases, one from the Materials Project, and the Materials Project or the COD lists a sample in its space group.", "No lower state came from starting with parallel or opposed spins."]}, "run_times": {"relaxation_and_ground_state": ["The learned potential PET-OMat, first guess at the structure, which DFT may not use (12 atoms): 11 s on 4 vCPUs (Intel Xeon).", "Our DFT code, r²SCAN single point, 9 runs (12 atoms): from 12 s (160 k-points, light settings) to 44 s (160 k-points, spin-polarised, light settings) on 4 vCPUs (AMD EPYC), summing to 4.2 min.", "Our DFT code, r²SCAN single point, 3 runs (spin-polarised, light settings): from 13 s (12 atoms, 160 k-points) to 29 s (24 atoms, 96 k-points) on 16 vCPUs (AMD EPYC), summing to 70 s.", "Our DFT code, r²SCAN relaxation (12 atoms, 200 k-points, 6 steps): 16 s on 16 vCPUs (AMD EPYC).", "Our DFT code, r²SCAN single point with band energies (12 atoms, 224 k-points, bands at 206 k-points): 16 s on 16 vCPUs (AMD EPYC).", "Together these used 45 vCPU-minutes."]}}